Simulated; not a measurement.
{"formula": "Y2CoRh", "space_group": "P4/mmm", "property": "magnetic ground state among collinear orders", "method": {"name": "r²SCAN", "program": "dft", "known_error": "On metals of V to Ni other than oxides and halides in our tests, it told rightly whether a magnet has a net moment or is an antiferromagnet in 82 of 96, made strong magnets' net moments 14% too large on average, and gave moments to 13 of 22 that have no magnetic order. Its competing phases and elements may have used any of our builds. Put on one zero, their energies agreed within 0.13 meV per atom in nine of ten, but about one magnetic run in fifty ended in another state."}, "notes": ["The moments are spins alone, and a site's is that within a sphere whose radius is about 0.4 of its atom's shortest bond.", "The polarisation is averaged over about 0.1 eV.", "Moments that are too large can reverse the polarisation's sign, as they do in iron.", "r²SCAN puts the magnetic metals Cr, Fe and Co too low in energy beside many of their compounds, so one that has been made can seem unstable, most of all where that element is among its competing phases.", "In our tests r²SCAN made most magnetic metals' net moments too large, a few by over half. A weak moment can be several times too large, and even a large one may not be real."], "caution": "Some of these results are doubtful; see the notes after them.", "structure": {"cell": {"a": 3.401, "c": 6.819}, "sites": [["Y", "2g", 0, 0, 0.2481], ["Co", "1c", 0.5, 0.5, 0], ["Rh", "1d", 0.5, 0.5, 0.5]], "relaxed_in": "r²SCAN", "starting_structure": "a calculated one from the Alexandria database"}, "values": {"magnetic_order": "ferrimagnetic", "kind_of_order_is_decided_in_this_method": true, "net_moment_μB_per_formula_unit": 0.35, "magnetisation_T": 0.052, "site_moments_μB": {"Y": -0.17, "Co": 1.41, "Rh": -0.13}, "spin_polarisation_at_fermi_level_percent": 9, "list_of_orders": [{"order": "parallel spins on Co", "energy_meV_per_magnetic_atom": 0}, {"order": "spins opposed in half of the Co–Co pairs at 3.40 Å and none at 6.81 Å", "energy_meV_per_magnetic_atom": 37}, {"order": "spins opposed in none of the Co–Co pairs at 3.40 Å and 1/6 at 6.81 Å", "energy_meV_per_magnetic_atom": 43}, {"order": "spins opposed in none of the Co–Co pairs at 3.40 Å and 1/3 at 6.81 Å", "energy_meV_per_magnetic_atom": 60}, {"order": "spins opposed in all of the Co–Co pairs at 3.40 Å and none at 6.81 Å", "energy_meV_per_magnetic_atom": 178}]}, "ground_state": {"method": "r²SCAN", "program": "dft", "energy_above_hull_meV_per_atom": 48}, "notes_on_the_results": {"notes": ["By their coarse meshes of k-points, the list's energies can be several meV off.", "The sites' moments are largely cancelled by an opposed spin that is spread over the other atoms and between them.", "This is the lowest state found from nine collinear starts. The list's distances and energies, per Co, are from rougher runs with fewer k-points, on the structure relaxed from parallel spins. With the two compared states relaxed and with the full k-points, the best other state whose large spins aren't parallel lies 36 meV per Co higher. The list leaves out further states, from +116 up."]}}